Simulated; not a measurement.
{"formula": "RbZnBe3F9", "space_group": "P-6c2", "property": "point defect", "of": {"defect": "Tb on Zn's site"}, "method": {"name": "r²SCAN supercell at one k-point, searched from several starting structures in PBEsol, corrected for its size, and set against HSE06's band edges, with the 4f electrons of Tb held in the core, as many as Tb³⁺ has", "program": "VASP 6.6.1, with our DFT code for the band edges and the permittivity, and pydefect 0.10.1 for the correction", "known_error": "This sort of defect wasn't checked systematically, but donors' levels deeper than 0.1 eV were 0.4 eV from measured ones on average, and anion vacancies' 0.6 eV; any level at which the 4f shell of Tb gains or loses an electron is missing, and so is any charge that needs one; formation energies were 0.5 eV off for Schottky and Frenkel pairs, nearly all in halides, and a like calculation of neutral oxygen vacancies was 0.8 eV off."}, "notes": ["Charges from +1 to −1 were calculated, in a supercell of 84 atoms whose images lie 9.7 Å apart. There, at one mean-value k-point, away from Γ, VASP relaxed twelve defect structures with PBEsol, and then, with r²SCAN, the best at each charge that the defect held. A relaxation stops, often at its first step in the second functional, once it is predicted to gain under 4 meV more in the first or 8 meV in the second, and that gain is counted. One that runs out of steps may have up to 50 meV left. The size correction (after Kumagai and Oba) uses a static permittivity of 4.3 to 5.1 by axis.", "The competing phases have Tb only as trivalent, so a real phase with another valence could raise the defect's least cost.", "The 4f electrons of Tb are held in the core, so any band edge, level or trapping that they would bring is left out.", "The remaining notes are on the crystal's structure and ground state.", "The gap of a halide in r²SCAN is typically 25 to 35% too narrow, by our tests."], "caution": "Some of these results are doubtful; see the notes after them.", "structure": {"cell": {"a": 6.675, "c": 9.674}, "sites": [["Rb", "2a", 0, 0, 0], ["Zn", "2c", "1/3", "2/3", 0], ["Be", "6k", 0.4561, 0.0559, 0.25], ["F", "6k", 0.4249, 0.2766, 0.25], ["F", "12l", 0.0817, 0.4213, 0.1192]], "relaxed_in": "r²SCAN", "starting_structure": "a calculated one from the Materials Project"}, "values": {"host_band_gap_eV": 8.8, "stable_charges": [1, 0, -1], "transition_levels": [{"charges": "+1/0", "above_valence_band_eV": 6.58, "below_conduction_band_eV": 2.22, "kind": "electron localised at the defect"}, {"charges": "0/-1", "above_valence_band_eV": null, "below_conduction_band_eV": null}], "formation_energy_with_fermi_level_at_valence_band_top_eV": {"+1": -4.14, "0": 2.44, "-1": 10.96}, "formation_energy_with_fermi_level_in_mid_gap_eV": 0.26, "growth_for_these_energies": {"favours_the_defect": "most", "chemical_potentials_from_elements_at_0_K_eV": {"Tb": -6.32, "Zn": 0.0}, "in_equilibrium_with": ["elemental Zn", "solid BeF₂ from the Materials Project", "solid RbBe₂F₅ from the Materials Project", "solid RbTbBeF₆ (structure by analogy)"]}, "unpaired_electrons_outside_4f_shells": {"+1": 0, "0": 1, "-1": 0}, "capture_of_a_carrier": {"charge_before": 0, "captures": "hole", "zero_phonon_line_eV": 6.58, "relaxation_energy_eV": 3.16, "mean_phonon_energy_meV": 43, "huang_rhys_factor": 74.2, "classical_barrier_to_nonradiative_capture_eV": 0.92, "emission_peak_if_radiative_eV": 3.42, "emission_width_at_300_K_eV": 1.05}}, "ground_state": {"method": "r²SCAN", "program": "our DFT code", "energy_above_hull_meV_per_atom": 0, "magnetic_order": "none"}, "notes_on_the_results": {"notes": ["Aligned by the mean electrostatic potential, HSE06's valence-band top lies 1.43 eV below r²SCAN's, and its conduction-band bottom 0.39 eV above r²SCAN's, whose gap is 6.98 eV with the supercell's settings. Unless it is said below, a deep level stays put while those edges move, so its depth changes by that edge's shift.", "At the level (+1/0) the electron is localised on a single Zn (one with 6 F neighbours). Its energy is taken from the orbital that it fills, in the distorted cell with that orbital empty, since r²SCAN would spread it out, and moves with the conduction-band bottom from r²SCAN to HSE06. The level (0/−1) isn't settled, since if the localised electron comes out too deep, it comes out too near the conduction band. The crossing (+1/−1) doesn't depend on that, and lies 7.55 eV above the valence-band top.", "At a charge of +1, it has 6 F at 2.17 Å, where Zn had 6 F at 2.02 Å. At a charge of −1, it has 6 F at 2.18 to 2.28 Å, where Zn had 6 F at 2.02 Å, and lies 0.9 Å off the site, and 3 F atoms have moved 1.0 to 1.1 Å away from the defect's site. At a charge of 0 the defect has the localised electron. 63% of its orbital is on one Zn, with 22% in all on three F nearby. The Zn's 6 bonds to F, of 2.01 Å, lengthen by between 0.17 and 0.41 Å. The Zn moves 0.43 Å relative to those neighbours.", "At a charge of 0 the defect can capture a hole from the valence-band top, which frees 6.58 eV. The atoms then move, by 10.8 amu^½ Å in mass-weighted distance, and give 3.16 eV to phonons, so the emission peaks at 3.42 eV. Of that relaxation, 0.59 eV is the correction for the cell's size, mostly for the ions' polarisation beyond it. The motion and its forces are only those within the cell. By the forces that set off that motion, the phonons' mean energy is 43 meV, and so the Huang–Rhys factor is 74. That makes the band 0.86 eV wide at half its height in the cold, and 1.05 eV at 300 K. The two states' parabolas cross 0.92 eV up, which is the classical barrier to capture without light. Any error in HSE06's gap passes into these energies. Stiff modes rule the phonons' mean energy, so the Huang–Rhys factor is a lower bound. This isn't the light of a transition within Tb's own d or f shells, which wasn't calculated. The hole is taken from its band's edge, though by this method it first traps itself in this crystal, by 1.62 eV, which would lower the zero-phonon line by as much. In our tests in GaN, this method's emission peaks were 0.15 to 0.9 eV too low.", "By this method an electron also traps itself in the perfect crystal, by 0.97 eV, so no more than the rest of its depth binds it to the defect.", "These numbers aren't settled, and are only for information. Counted from the valence-band top, the runs put the level (0/−1) at 8.52 eV.", "F₂ is taken as no richer than at 1000 K and 1 bar, and all else is at 0 K. With the Fermi level less than 4.14 eV above the valence-band top its energy is below zero, so it would form until it had pushed the Fermi level back.", "The charge 0 may not be stable, since its electron moves with a band edge that may lie far beyond HSE06's. Only the nearest neighbours are listed, so longer bonds may be left out. HSE06 often makes so wide a gap too narrow, by a few tenths of an eV or, in the widest, by over 2 eV, so levels may lie further from one edge or both than is given, and one just inside the true gap may be missed. The edges' error also passes into the formation energies of charged states, and of those with a shallow or localised carrier."]}, "run_times": {"this_property": ["Our DFT code, r²SCAN single point (28 atoms, 48 k-points): 18 s on 4 vCPUs (Intel Xeon).", "Our DFT code, HSE06 single point with band energies (28 atoms, 18 k-points, bands at 1 k-point): 59 s on 16 vCPUs (Intel Xeon).", "Our DFT code, r²SCAN single point with band energies (28 atoms, 75 k-points, bands at 4 k-points): 26 s on 4 vCPUs (Intel Xeon).", "Our DFT code, r²SCAN DFPT Γ-point phonons, permittivity and Born charges with their ground state (28 atoms, 48 k-points, further k-points of its own for the field's response): 1.8 min on 16 vCPUs (Intel Xeon).", "pydefect, finite-size charge corrections, 15 runs: 2 to 4 s each on 4 vCPUs, summing to 40 s.", "Its runs, timed or not, include those on the perfect crystal, and any on an element, but not those behind its hull of competing phases."]}}